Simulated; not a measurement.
{"material": "amorphous Ge₁₃Sb₅Se₈₂", "family": "selector and phase-change alloys", "design": {"base": "Se", "second": "Sb", "second_percent": 5, "third": "Ge", "third_percent": 13, "fourth": null, "fourth_percent": 0}, "nominal_atomic_percent": {"Ge": 13.0, "Sb": 5.0, "Se": 82.0}, "method": "One cell of this glass, which learned potentials quenched from the melt and DFT then relaxed. One cell's values scatter about the glass's. The melts were cooled under a load, which was chosen to bring six trial glasses near their measured densities. So fast a quench leaves more disorder than a real glass has, and the composition may really crystallise or unmix. VASP then calculated the cells in r²SCAN+rVV10 at one k-point, without spin. A cell counts as relaxed if no force is over 0.15 eV/Å. A learned potential proposes how the ions follow a strain or a field, and directions in which it slides are pinned. That can leave one cell's modulus a fifth too high. The moduli are Voigt's averages, an upper bound. Neighbours are counted within 0.4 Å of the sum of their covalent radii but not across four-membered rings, and their means are over the atoms. The mean bond length averages each kind of bond's median. The formation energy is from the elements' crystals and molecules, whose runs had their own cutoff and k-meshes, with no correction. The electrons' responses are plain r²SCAN's. The spectrum is of independent electrons on a finer mesh, with the empty bands raised by HSE06's shift. Tauc's line is fitted where α is 100,000 to 400,000 per cm. The index is at 1550 nm, from that spectrum alone. The index leaves out the defects' absorption, below the Tauc gap or under 0.25 eV in r²SCAN. A nearly gapless cell's index can be a fifth from the others'.", "check_against_measurements": {"summary": "Against measurements on chalcogenide films and glasses, this method's mean error, and its root-mean-square error in a change, were: density 3% low and 4% (32 cases, and 1 with no value); Young's modulus 14% low and 20% (32 cases); index 7% high and 11% (18 cases); dielectric constant κ 4% high and 24% (8 cases, and 2 with no value); Tauc gap 22% low and 29% (27 cases). Over amorphous materials of all sorts, they were 1% high and 2% for 50 bond lengths, and 1% high and 13% for 53 coordination numbers. Between like materials the Tauc gap did no better than predicting no change. There were too few cases to judge dielectric constant κ. No formation energy or thermal conductivity was compared.", "properties": {"density": {"bar": "met", "least_change_taken_as_resolved": "10%"}, "Young's modulus": {"bar": "missed, with an error in a change of 20%, against a bar of 13% and 44% for predicting no change", "least_change_taken_as_resolved": "22%"}, "refractive index": {"bar": "missed, with an error in a change of 11%, against a bar of 3.5% and 22% for predicting no change", "least_change_taken_as_resolved": "13%"}, "mean bond length": {"bar": "missed, with an error in a change of 2.7% among films, against a bar of 2% and 22% for predicting no change", "least_change_taken_as_resolved": "4%"}, "mean coordination number": {"bar": "missed, with an error in a change of 13% (15% among films), against a bar of 10% and 69% for predicting no change", "least_change_taken_as_resolved": "17%"}}, "failed": {"Tauc gap, between like materials": "an error in a change of 29%, against a bar of 9% and 24% for predicting no change"}}, "atoms_in_the_cell": {"Ge": 13, "Sb": 6, "Se": 83}, "density_g_per_cm3": 4.473, "youngs_modulus_gpa": 15.735, "mean_coordination": 2.333, "mean_bond_length_angstrom": 2.419, "formation_energy_ev_per_atom": -0.06, "static_dielectric_constant": 10.126, "refractive_index": 2.728, "tauc_gap_ev": 1.419, "bulk_modulus_gpa": 13.61, "shear_modulus_gpa": 6.018, "electronic_dielectric_constant": 7.494, "hse06_gap_between_levels_at_gamma_ev": 0.979, "failures": [], "structure_from_the_learned_potential": {"cubic_cell_side_angstrom": 14.587, "positions_angstrom": {"Ge": [[3.905, 4.793, 1.768], [5.154, 0.625, 12.982], [6.726, 9.202, 4.713], [12.112, 4.305, 14.441], [2.786, 7.958, 7.403], [14.123, 4.77, 9.788], [3.212, 10.661, 9.795], [4.834, 2.942, 8.027], [11.776, 6.397, 7.457], [5.964, 0.278, 6.158], [12.045, 0.953, 0.82], [12.848, 9.399, 5.607], [3.228, 7.534, 0.547]], "Sb": [[9.827, 11.539, 13.515], [11.222, 9.42, 2.655], [7.552, 12.001, 2.258], [9.028, 6.533, 4.645], [14.405, 14.503, 5.822], [4.594, 13.634, 9.152]], "Se": [[3.542, 7.812, 12.737], [13.434, 9.378, 1.217], [7.611, 1.865, 6.859], [11.502, 7.353, 13.205], [12.89, 1.473, 4.34], [4.736, 12.523, 2.077], [14.236, 3.785, 7.612], [10.584, 14.393, 6.646], [4.877, 10.386, 5.662], [7.215, 14.136, 12.368], [6.373, 3.806, 6.419], [4.211, 8.57, 9.19], [8.054, 0.109, 3.174], [6.492, 12.969, 7.451], [12.825, 14.088, 13.677], [1.812, 5.682, 1.055], [10.229, 12.07, 1.47], [1.603, 1.281, 2.361], [8.673, 10.031, 5.732], [1.554, 3.045, 3.895], [5.217, 6.766, 1.613], [10.656, 11.766, 9.508], [3.832, 11.188, 0.431], [2.76, 5.824, 11.86], [2.78, 12.11, 7.977], [5.088, 1.261, 0.689], [2.43, 9.561, 1.489], [10.697, 13.693, 10.852], [1.416, 10.954, 11.435], [14.474, 12.142, 10.179], [13.729, 1.202, 9.837], [14.331, 2.956, 11.33], [6.509, 6.884, 5.173], [5.082, 11.673, 10.869], [8.016, 7.766, 8.447], [7.155, 9.354, 2.394], [0.267, 10.352, 6.429], [9.166, 9.123, 14.283], [7.23, 8.428, 13.037], [11.236, 5.72, 1.559], [5.254, 2.734, 11.803], [13.009, 10.634, 13.908], [3.024, 5.653, 6.822], [6.286, 2.1, 9.755], [9.741, 5.33, 6.882], [11.716, 14.537, 2.964], [6.905, 6.083, 9.641], [2.29, 13.91, 3.458], [3.205, 4.428, 8.837], [13.566, 2.778, 0.907], [7.38, 9.79, 9.446], [0.87, 14.246, 9.453], [0.957, 6.614, 10.454], [3.806, 1.122, 6.828], [9.859, 1.645, 0.167], [9.387, 10.128, 10.643], [8.485, 4.295, 3.466], [12.518, 9.079, 12.116], [0.251, 12.752, 3.98], [3.267, 8.762, 5.189], [5.828, 0.417, 3.782], [7.325, 6.129, 13.242], [9.192, 0.716, 9.945], [5.418, 3.582, 0.361], [1.671, 0.747, 13.397], [12.898, 7.698, 3.998], [11.908, 11.203, 4.436], [0.662, 8.807, 8.147], [8.354, 12.221, 4.722], [11.532, 8.76, 7.487], [13.394, 5.784, 13.165], [3.784, 3.775, 3.912], [0.395, 13.715, 14.52], [7.216, 12.082, 13.57], [10.588, 3.102, 13.059], [10.492, 2.493, 9.299], [3.272, 13.867, 12.395], [10.807, 4.086, 3.19], [11.146, 1.988, 6.949], [8.419, 5.398, 11.284], [13.737, 5.661, 6.282], [12.58, 13.202, 7.173], [12.005, 5.865, 9.777]]}}, "structure_relaxed_by_dft": {"cubic_cell_side_angstrom": 14.51, "positions_angstrom": {"Ge": [[3.872, 4.737, 1.86], [5.045, 0.596, 12.989], [6.585, 9.043, 4.587], [12.23, 4.302, 14.327], [2.654, 7.875, 7.586], [14.179, 4.79, 9.813], [3.071, 10.824, 9.753], [4.948, 2.899, 8.18], [11.791, 6.248, 7.354], [6.016, 0.315, 6.127], [11.96, 1.03, 0.921], [13.002, 9.283, 5.259], [3.113, 7.46, 0.625]], "Sb": [[9.499, 11.455, 13.44], [11.95, 9.088, 2.064], [7.415, 11.942, 2.262], [9.044, 6.307, 4.668], [14.185, 14.155, 5.805], [4.551, 13.709, 9.081]], "Se": [[3.259, 8.113, 12.827], [13.902, 9.992, 0.526], [7.663, 1.857, 6.934], [11.515, 7.274, 13.082], [12.924, 1.513, 4.436], [4.627, 12.427, 2.185], [14.242, 3.671, 7.684], [10.346, 14.39, 6.435], [4.649, 10.1, 5.526], [7.149, 13.975, 12.646], [6.452, 3.848, 6.593], [4.123, 8.775, 9.185], [7.834, 0.079, 2.836], [6.399, 12.873, 7.394], [12.726, 13.894, 13.86], [1.76, 5.543, 1.057], [9.948, 12.08, 1.424], [1.737, 1.386, 2.534], [8.548, 9.91, 5.597], [1.536, 3.172, 4.037], [5.184, 6.694, 1.527], [10.739, 11.448, 9.271], [3.692, 11.026, 0.614], [3.086, 6.125, 11.597], [2.655, 12.273, 7.926], [4.845, 1.155, 0.776], [2.473, 9.405, 1.88], [11.044, 13.349, 10.602], [1.263, 11.013, 11.349], [14.278, 12.229, 10.036], [13.486, 1.323, 10.252], [14.49, 3.091, 11.457], [6.467, 6.709, 4.983], [4.947, 11.765, 10.87], [7.693, 7.93, 8.204], [6.989, 9.312, 2.26], [0.27, 10.372, 6.399], [9.119, 8.923, 14.025], [6.968, 8.506, 13.034], [11.087, 5.641, 1.444], [5.409, 2.694, 11.882], [12.572, 10.738, 13.252], [3.239, 5.597, 7.125], [6.432, 1.985, 9.838], [9.681, 5.234, 6.982], [11.508, 0.18, 3.112], [6.633, 6.238, 9.427], [2.256, 13.926, 3.695], [3.161, 4.17, 9.058], [13.604, 2.761, 0.964], [7.321, 9.886, 9.429], [0.631, 14.349, 9.407], [1.087, 6.683, 10.381], [3.87, 1.197, 6.823], [9.874, 1.851, 0.088], [9.409, 9.924, 10.522], [8.646, 4.0, 3.545], [12.468, 8.903, 11.738], [0.222, 12.66, 3.764], [3.125, 8.343, 5.251], [5.751, 0.574, 3.762], [6.998, 6.185, 13.042], [9.281, 0.344, 9.983], [5.417, 3.44, 0.601], [1.558, 0.789, 13.415], [13.552, 7.668, 3.617], [11.908, 10.91, 3.946], [0.489, 8.782, 8.123], [8.25, 12.099, 4.741], [11.447, 8.56, 6.929], [13.559, 5.913, 13.243], [3.739, 3.971, 4.109], [0.389, 13.692, 0.173], [6.831, 11.876, 13.735], [10.825, 3.081, 12.829], [10.345, 2.288, 9.4], [3.126, 13.816, 12.338], [10.972, 4.136, 3.253], [11.298, 1.849, 7.136], [8.156, 5.572, 11.076], [13.746, 5.436, 6.221], [12.113, 12.834, 6.782], [12.08, 5.949, 9.721]]}}, "run_times": ["melt and quench on a learned NEP in LAMMPS, and an anneal on PET-MAD-S 1.6, 6 runs (97 to 102 atoms): 985 to 1,339 s each on 4 vCPUs (AMD EPYC).", "r²SCAN+rVV10 relaxation in VASP, 6 runs (97 to 102 atoms): 370 to 2,377 s each on 16 vCPUs (AMD EPYC, Intel Xeon).", "r²SCAN response to a field in VASP, with no result: 104 s on 16 vCPUs (AMD EPYC).", "r²SCAN+rVV10 elastic constants in VASP, 6 runs (97 to 102 atoms): 878 to 2,008 s each on 16 vCPUs (AMD EPYC, Intel Xeon).", "HSE06 levels in VASP, 4 runs (97 to 102 atoms): 215 to 288 s each on 16 vCPUs (AMD EPYC).", "r²SCAN optical spectrum in VASP, 4 runs (97 to 102 atoms): 747 to 1,103 s each on 16 vCPUs (AMD EPYC, Intel Xeon).", "r²SCAN response to a field in VASP, 3 runs (98 to 102 atoms): 2,368 to 3,530 s each on 16 vCPUs (AMD EPYC).", "r²SCAN+rVV10 force constants in VASP, 3 runs (98 to 102 atoms): 470 to 765 s each on 16 vCPUs (AMD EPYC)."]}